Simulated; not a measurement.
{"formula": "C32H32ClN4O4Ru2", "space_group": "I-4", "property": "Mössbauer parameters", "of": {"nucleus": "99Ru"}, "method": {"name": "r²SCAN+rVV10", "program": "dft", "known_error": "In our tests its isomer shifts missed 11 measured ones by 0.06 mm/s on average, of a range of 1.9."}, "notes": ["The parameters are for atoms at rest. Velocities are for the γ ray of 89.4 keV. The coupling is eQVzz, for the excited level's tabulated quadrupole moment Q of +231 mb (Stone, IAEA, INDC(NDS)-0833, 2021).", "The hyperfine field rests on the calculated magnetic order, leaves out its orbital and dipolar parts, which can be as large, and isn't given as a value. In our tests on two oxides, with parallel spins, it was 0.9 and 2.9 times the measured one.", "The isomer shift is against Ru metal, from the density at the nucleus by a straight line that is fitted to the measured shifts of 11 sites. Four of those are complex ions, which we calculated in salts of our own choice. We haven't compared this nucleus's calculated couplings with measured ones.", "The gradients are those of the magnetic state, whose order, uneven filling of the orbitals or slight distortion can give a site a gradient or an asymmetry that the structure's symmetry forbids.", "The gradient at Ru depends on how its open d shell is filled, which spin–orbit coupling, left out here, can change. In our tests on four salts of Fe with nearly degenerate d orbitals, the splittings were mostly 1.6 to 3 times too large.", "The remaining notes are on the crystal's structure and ground state.", "Without a U, the gap in r²SCAN+rVV10 of a compound with moments on an open d shell can be several times too narrow.", "r²SCAN+rVV10 can choose the wrong magnetic order, or give one to a crystal that really has none."], "caution": "The crystal's structure or ground state is in some doubt; see the notes after the results.", "values": {"sites": {"Ru": {"isomer_shift_mm_per_s": -0.25, "quadrupole_coupling_mm_per_s": -1.11, "Vzz_1e21_V_per_m2": -14.3, "asymmetry": 0.21, "Vzz_axis": "at right angles to c (towards a neighbouring N)", "contact_hyperfine_field_T": null}}}, "structure": {"cell": {"a": 13.975, "c": 7.362}, "sites": [["N", "8g", 0.0564, 0.1345, 0.3543], ["H", "8g", -0.0084, 0.7656, 0.9775], ["H", "8g", -0.0061, 0.5882, -0.0578], ["H", "8g", 0.0026, 0.3505, 0.5526], ["H", "8g", 0.0769, 0.1718, 0.243], ["H", "8g", 0.1223, 0.7541, 0.5969], ["H", "8g", 0.1402, 0.8531, 1.0309], ["H", "8g", 0.1487, 0.697, 0.3889], ["H", "8g", 0.1474, 0.3103, 0.9032], ["Ru", "4e", 0, 0, 0.3448], ["C", "8g", 0.0585, 0.7264, 0.9827], ["C", "8g", 0.06, 0.6277, -0.0391], ["C", "8g", 0.0779, 0.1749, 0.5092], ["C", "8g", 0.0796, 0.353, 0.5364], ["C", "8g", 0.1301, 0.2678, 0.5141], ["C", "8g", 0.1433, 0.7765, 1.0075], ["C", "8g", 0.1773, 0.7141, 0.5239], ["C", "8g", 0.2299, 0.2684, 0.4928], ["O", "8g", 0.0568, 0.1345, 0.6606], ["Cl", "2a", 0, 0, 0]], "relaxed_in": "r²SCAN+rVV10", "starting_structure": "a measured one from the Crystallography Open Database"}, "ground_state": {"method": "r²SCAN+rVV10", "program": "dft", "energy_above_hull_meV_per_atom": 165, "magnetic_order": "antiferromagnetic"}, "notes_on_the_results": {"notes": ["At Ru the calculation gives a contact hyperfine field of size 31.8 T.", "By Löwdin's projections, Ru's d orbitals hold 6.58 electrons, and dxy + dx²−y² − (dxz + dyz)/2 − dz² is +0.04, with z along the axis of Vzz. These counts move charge from anions to cations, so they compare only between sites with like neighbours, and to about 0.03 electron. A positive imbalance makes Vzz more positive, but uneven p orbitals, which aren't counted, often outweigh it.", "The remaining notes are on the crystal's structure and ground state.", "The ground state leaves out spin–orbit coupling, which is strong on Ru, and can change or remove the moments, and with them the order and any gap."]}, "run_times": {"this_property": ["r²SCAN+rVV10 single point with electric field gradients (150 atoms, 48 k-points, spin-polarised): 21 min on 16 vCPUs (AMD EPYC).", "r²SCAN+rVV10 single point (150 atoms, 48 k-points, spin-polarised): 24 min on 16 vCPUs (AMD EPYC).", "Together these used 12 vCPU-hours."]}}